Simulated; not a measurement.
{"molecule": "BMe3", "what": "How trimethylborane ionises, takes up an electron and breaks into ions, in the gas", "formula": "C3H9B", "ligands": {"Me": "methyl"}, "about": "Each species is calculated as one molecule in vacuum, in its lowest form found. Molecules are chosen to fill series, and some have never been made.", "series": ["The ions of MMe3, in the gas", "The ions of BMe2X, in the gas", "The ions of BX3, in the gas", "The ions of BH₃₋ₙMeₙ, in the gas", "The ions of BMeₙ, in the gas", "The ions of BMe₃₋ₙEtₙ, in the gas", "The ions of BMe₃₋ₙ(iPr)ₙ, in the gas", "The ions of BMe₃₋ₙFₙ, in the gas", "The ions of BMe₃₋ₙClₙ, in the gas", "The ions of BMe₃₋ₙBrₙ, in the gas", "The ions of BMe₃₋ₙIₙ, in the gas", "The ions of BMe₃₋ₙ(NCO)ₙ, in the gas", "The ions of BMe₃₋ₙ(NH2)ₙ, in the gas", "The ions of BMe₃₋ₙ(NHMe)ₙ, in the gas", "The ions of BMe₃₋ₙ(NMe2)ₙ, in the gas", "The ions of BMe₃₋ₙ(OH)ₙ, in the gas", "The ions of BMe₃₋ₙ(OMe)ₙ, in the gas", "The ions of BMe₃₋ₙ(OEt)ₙ, in the gas", "The ions of BMe₃₋ₙ(OiPr)ₙ, in the gas", "The ions of BMe₃₋ₙ(SMe)ₙ, in the gas", "Ions by the loss of Me from MMe3, in the gas", "Ions by the loss of Me from BMe2X, in the gas", "Ions by the loss of X from BMe2X, in the gas", "Ions by the loss of X from BX3, in the gas", "Ions by the loss of Me from BH₃₋ₙMeₙ, in the gas", "Ions by the loss of Me from BMeₙ, in the gas", "Ions by the loss of Me from BMe₃₋ₙFₙ, in the gas", "Ions by the loss of Me from BMe₃₋ₙClₙ, in the gas", "Ions by the loss of Me from BMe₃₋ₙBrₙ, in the gas", "Ions by the loss of Me from BMe₃₋ₙIₙ, in the gas", "Ions by the loss of Me from BMe₃₋ₙ(NH2)ₙ, in the gas", "Ions by the loss of Me from BMe₃₋ₙ(NMe2)ₙ, in the gas", "Ions by the loss of Me from BMe₃₋ₙ(OH)ₙ, in the gas", "Ions by the loss of Me from BMe₃₋ₙ(OMe)ₙ, in the gas"], "method": {"program": "PySCF 2.15.1, with density fitting. Our own code converges most of its orbitals, by direct minimisation, moves the atoms, and does some of its sums in a faster order.", "structures": "Relaxed in ωB97X-D3(BJ) and def2-TZVP (def2-SVP on C and H past 12 atoms), with core potentials beyond Kr, and with diffuse s and p functions for an anion. Differences of its forces gave the harmonic vibrations. Hirshfeld's charges and spins rest on spherical, spin-restricted Hartree–Fock atoms in their ground configurations, with fractional fillings.", "search": "A neutral's shapes, conformers and spins were searched with the learned potential OrbMol-v2, and then with DFT. Each ion was relaxed in its likely spins, first in def2-SVP, from the neutral's structure, from forms that the potential proposed and, with up to 8 atoms, from stretched and bent ones. It's the lowest form that any start reached, even if its bonds changed. Other isomers weren't searched for, and may lie lower.", "energies": "Differences of single points on those structures, with all electrons and scalar relativity (X2C), in x2c-TZVPPall with diffuse s, p and d functions (on H, x2c-TZVPall with a diffuse s). Each electronic state is the lowest found in ωB97X-D3(BJ), and the other methods start from it. Open shells are unrestricted, and so is a singlet where that was found to lower it. The main method is ωB97M-V, whose VV10 term is added after convergence, and B2GP-PLYP is a double hybrid. Each species has the spin that is lowest in ωB97M-V, unless all three other functionals put another lower. PBE0, and r²SCAN more so, tend to spread a hole or an extra electron too widely, which makes such ions too stable. An anion counts only if it holds its electron, in ωB97M-V and at its own structure, since the energy of one that doesn't depends on the basis.", "CCSD(T)": "On BHandHLYP's determinant of the same state, in x2c-QZVPPall with diffuse s to f functions (on H, x2c-TZVPPall with diffuse s and p). The empty orbitals are cut to the natural ones with fillings over about 10⁻⁴, and MP2 adds the rest. The valence is correlated, with the outer core of groups 1 to 12 and the filled d shell of groups 13 and 14. It isn't extrapolated to a complete basis.", "shared_terms": "Every method's value includes the same spin–orbit shift, from two-component X2C with Boettger's screening, in a split-valence basis, with 30% exact and 70% non-collinear Slater exchange, whose spin part is scaled where a transition metal's spin would otherwise change. In tests that scaling itself lowered a state by up to 0.14 eV (2% of an ionisation energy), and which states had it isn't recorded. The shift can also miss much of a degenerate level's lowering, which matters most in small radicals of heavy metals. Adiabatic values and thresholds are for 0 K, with the same unscaled zero-point energies. Vertical ones have none. An affinity is positive where the anion lies below the neutral.", "neutrals_whose_search_was_refined_in_PBE0-D3(BJ)_in_dft": ["BMe3", "BMe2", "CH3"]}, "checks_against_measurements": ["On 58 measured vertical ionisation energies of main-group molecules (all closed-shell, and mostly halides, hydrides and organics), ωB97M-V is off by a mean of 0.14 eV (1.3%), which passes the limit of 3% that was set beforehand, as do its trends. Its mean signed error is -0.7%, and its largest is 0.64 eV. Its differences between related molecules are 8% off, and 123 of the 123 that are clearly not zero have the right sign. The other methods' mean errors are PBE0-D3(BJ) 2.6% on 58, r²SCAN-D4 3.9% on 58, B2GP-PLYP-D3(BJ) 1.5% on 58, CCSD(T) 0.8% on 57.", "On 34 measured adiabatic ionisation energies of main-group molecules (mostly small hydrides, halides and alkyls, and none of Ga, In, Sn or Zn), ωB97M-V is off by a mean of 0.16 eV (1.6%), which passes the limit of 3% that was set beforehand, as do its trends. Its mean signed error is -1.5%, and its largest is 0.49 eV. Its differences between related molecules are 6% off, and 62 of the 63 that are clearly not zero have the right sign. The other methods' mean errors are PBE0-D3(BJ) 2.0% on 52, r²SCAN-D4 2.6% on 52, B2GP-PLYP-D3(BJ) 1.4% on 52, CCSD(T) 0.7% on 52. Cases that ωB97M-V was probably fitted to don't count for it.", "On 16 measured thresholds of dissociative ionisation (of halomethanes, three hydrides and three carbonyls), ωB97M-V is off by a mean of 0.25 eV (2.1%), which passes the limit of 3% that was set beforehand, as do its trends. It had no case like this one, so this counts as unchecked.", "Vertical affinities and the other thresholds have no check of their own."], "check_of_the_search": "120 of these molecules, of up to 25 atoms, were drawn at random and calculated again from other starts, with twice the search. Of 63 main-group ones, 59 kept their ionisation energies and adiabatic affinity within 0.05 eV (about 0.5% of an ionisation energy), and in 1 a value changed by over 0.2 eV or only one search found the ion. Of 57 with a transition metal, 54 kept their ionisation energies and adiabatic affinity within 0.05 eV (about 0.5% of an ionisation energy), and in none a value changed by over 0.2 eV or only one search found the ion.", "check_in_a_second_code": "Psi4 1.11 repeated ωB97M-V's single points for 56 small molecules drawn at random, from its own first guess and with no search for the electronic state. Of 99 adiabatic ionisation energies and affinities, 88 agree within 0.02 eV (about 0.2% of an ionisation energy, or 1% of an affinity), and 9 differ by over 0.1 eV. In 8 of those Psi4's total energies are the higher, as they would be if it stopped in a higher state. The median difference is 0.3 meV. ", "ionisation": {"vertical_ionisation_energy": {"eV": {"ωB97M-V": 10.82, "PBE0-D3(BJ)": 10.58, "r²SCAN-D4": 10.39, "B2GP-PLYP-D3(BJ)": 10.84, "CCSD(T)": 11.01}, "agreement": "They agree on its sign, and span 0.62 eV (6% of ωB97M-V's).", "of_which_eV": {"spin–orbit": 0.0}}, "adiabatic_ionisation_energy": {"eV": {"ωB97M-V": 9.79, "PBE0-D3(BJ)": 9.61, "r²SCAN-D4": 9.47, "B2GP-PLYP-D3(BJ)": 9.8, "CCSD(T)": 9.95}, "agreement": "They agree on its sign, and span 0.48 eV (5% of ωB97M-V's).", "of_which_eV": {"zero-point": -0.09, "spin–orbit": 0.0}}, "the_ion's_relaxation_from_the_neutral's_structure_in_ωB97M-V_eV": -0.94, "the_orbital_that_is_emptied_in_ωB97M-V": {"percent_on": {"C 2p": 64, "H 1s": 16, "B 2p": 16}, "rms_radius_Å": 1.8, "without_that_electron_it_is_a": "doublet"}}, "attachment": {"notes": ["At the neutral's structure, BMe3⁻ isn't bound in these calculations, so no vertical affinity is given.", "No form of BMe3⁻ was found that holds its electron and lies less than 1 eV above BMe3, in ωB97X-D3(BJ) and without zero-point energy."]}, "breaking": {"a_threshold_is": "The least energy that an electron has to bring, for two parts at rest in their lowest forms. An ion can appear later than that, since no barrier or rate of breaking is calculated, and attachment happens only at the molecule's resonances, which aren't calculated either. A negative threshold means that the step gives out energy. To break a bond into neutrals or an ion pair, an electron usually has to excite the molecule first, which can take several eV more than the energy given. Only the breaks that are listed were calculated, and another, such as one within a ligand or the loss of H2 or HX, may need less.", "breaks": [{"parts": [{"species": "BMe2", "name": "dimethylboron", "spins": {"BMe2": "doublet", "BMe2⁺": "singlet", "BMe2⁻": "singlet"}, "in_ωB97M-V_eV": {"adiabatic ionisation energy": 5.87, "adiabatic electron affinity": 0.06}}, {"species": "CH3", "name": "methyl radical", "spins": {"CH3": "doublet", "CH3⁺": "singlet", "CH3⁻": "singlet"}, "in_ωB97M-V_eV": {"adiabatic ionisation energy": 9.74, "adiabatic electron affinity": 0.05}}], "thresholds": [{"bond dissociation energy at 0 K": "BMe3 → BMe2 + CH3", "eV": {"ωB97M-V": 4.48, "PBE0-D3(BJ)": 4.29, "r²SCAN-D4": 4.07, "B2GP-PLYP-D3(BJ)": 4.32, "CCSD(T)": 4.4}, "agreement": "They agree on its sign, and span 0.41 eV (9% of ωB97M-V's).", "of_which_eV": {"zero-point": -0.25, "spin–orbit": 0.0}}, {"dissociative ionisation": "e⁻ + BMe3 → BMe2⁺ + CH3 + 2 e⁻", "eV": {"ωB97M-V": 10.35, "PBE0-D3(BJ)": 10.37, "r²SCAN-D4": 10.18, "B2GP-PLYP-D3(BJ)": 10.31, "CCSD(T)": 10.47}, "agreement": "They agree on its sign, and span 0.29 eV (3% of ωB97M-V's).", "of_which_eV": {"zero-point": -0.25, "spin–orbit": 0.0}, "dissociation_energy_of_BMe3⁺_into_these_in_ωB97M-V_eV": 0.56}, {"dissociative ionisation": "e⁻ + BMe3 → BMe2 + CH3⁺ + 2 e⁻", "eV": {"ωB97M-V": 14.22, "PBE0-D3(BJ)": 14.28, "r²SCAN-D4": 14.23, "B2GP-PLYP-D3(BJ)": 14.09, "CCSD(T)": 14.21}, "agreement": "They agree on its sign, and span 0.19 eV (1% of ωB97M-V's).", "of_which_eV": {"zero-point": -0.2, "spin–orbit": 0.0}, "dissociation_energy_of_BMe3⁺_into_these_in_ωB97M-V_eV": 4.43}, {"dissociative attachment": "e⁻ + BMe3 → BMe2⁻ + CH3", "eV": {"ωB97M-V": 4.43, "PBE0-D3(BJ)": 4.41, "r²SCAN-D4": 4.23, "B2GP-PLYP-D3(BJ)": 4.36, "CCSD(T)": 4.24}, "agreement": "They agree on its sign, and span 0.20 eV (5% of ωB97M-V's).", "of_which_eV": {"zero-point": -0.29, "spin–orbit": 0.0}}, {"dissociative attachment": "e⁻ + BMe3 → BMe2 + CH3⁻", "eV": {"ωB97M-V": 4.43, "PBE0-D3(BJ)": 4.37, "r²SCAN-D4": 4.2, "B2GP-PLYP-D3(BJ)": 4.37, "CCSD(T)": 4.35}, "agreement": "They agree on its sign, and span 0.23 eV (5% of ωB97M-V's).", "of_which_eV": {"zero-point": -0.28, "spin–orbit": 0.0}}, {"ion pair": "e⁻ + BMe3 → BMe2⁺ + CH3⁻ + e⁻", "eV": {"ωB97M-V": 10.3, "PBE0-D3(BJ)": 10.44, "r²SCAN-D4": 10.31, "B2GP-PLYP-D3(BJ)": 10.36, "CCSD(T)": 10.42}, "agreement": "They agree on its sign, and span 0.14 eV (1% of ωB97M-V's).", "of_which_eV": {"zero-point": -0.28, "spin–orbit": 0.0}}]}], "notes": ["In ωB97M-V the lowest dissociative ionisation here is e⁻ + BMe3 → BMe2⁺ + CH3 + 2 e⁻, at 10.35 eV. It's the lowest in the other methods too.", "In ωB97M-V the lowest dissociative attachment here is e⁻ + BMe3 → BMe2⁻ + CH3, at 4.43 eV. Another is lower in PBE0-D3(BJ) and r²SCAN-D4."]}, "structures": [{"species": "BMe3", "spin": "singlet", "in_ωB97X-D3(BJ)": {"parts": [{"part": "B", "count": 1, "Hirshfeld_charge_e": 0.2}, {"part": "Me", "count": 3, "distances_Å": {"B–C": 1.577}, "Hirshfeld_charge_e": -0.07}], "angles_degrees": {"C–B–C": [120]}, "zero_point_energy_eV": 3.079, "atoms_Å": "B 0.000 0.000 0.000; C 1.086 -0.206 -1.124; H 1.799 0.639 -1.080; H 0.630 -0.140 -2.128; H 1.663 -1.141 -1.058; C -0.104 -1.027 1.192; H 0.863 -1.060 1.728; H -0.897 -0.820 1.927; H -0.245 -2.050 0.800; C -0.978 1.234 -0.067; H -1.018 1.764 0.900; H -2.004 0.851 -0.226; H -0.764 1.963 -0.864"}}, {"species": "BMe3⁺", "spin": "doublet", "⟨S²⟩_in_ωB97M-V": 0.75, "starts_relaxed": {"by the learned potential": 16, "by DFT": 3}, "in_ωB97X-D3(BJ)": {"parts": [{"part": "B", "count": 1, "Hirshfeld_charge_e": 0.32, "Hirshfeld_spin": 0.19}, {"part": "Me", "count": 2, "distances_Å": {"B–C": 1.628}, "Hirshfeld_charge_e": 0.28, "Hirshfeld_spin": 0.39}, {"part": "Me", "count": 1, "distances_Å": {"B–C": 1.52}, "Hirshfeld_charge_e": 0.11, "Hirshfeld_spin": 0.03}], "angles_degrees": {"C–B–C": [101, 129, 130]}, "zero_point_energy_eV": 2.992, "atoms_Å": "B 0.000 0.000 0.000; C 1.068 0.092 -1.225; H 1.965 0.361 -0.633; H 0.940 0.755 -2.085; H 1.042 -0.975 -1.524; C -0.026 -0.941 1.193; H 0.975 -1.295 1.486; H -0.527 -0.506 2.073; H -0.612 -1.836 0.902; C -1.058 1.167 -0.418; H -0.923 1.821 0.467; H -1.980 0.553 -0.378; H -0.990 1.734 -1.350"}}], "run_times": ["ωB97X-D3(BJ) relaxations of a neutral species, with its vibrations, and its single points in four functionals and with spin–orbit coupling, and its ions at that structure, its Hartree–Fock orbitals and its dipole in small fields, in PySCF, 3 runs (4 to 13 atoms): 35 to 290 s each on 4 vCPUs (AMD EPYC).", "CCSD(T) in a quadruple-zeta basis, in PySCF, 2 runs (13 atoms): 133 to 163 s each on 8 vCPUs (AMD EPYC).", "search over the ions' shapes, conformers and spins, with the learned potential OrbMol-v2, 3 runs (4 to 13 atoms): 24 to 42 s each on 4 vCPUs (AMD EPYC).", "ωB97X-D3(BJ) relaxations of a cation, with its vibrations, and its single points in four functionals and with spin–orbit coupling, in PySCF, 3 runs (4 to 13 atoms): 17 to 470 s each on 4 vCPUs (AMD EPYC).", "ωB97X-D3(BJ) relaxations of an anion, in PySCF (13 atoms): 143 s on 4 vCPUs (AMD EPYC).", "CCSD(T) in a quadruple-zeta basis, in PySCF, 6 runs (4 to 9 atoms): 9 to 128 s each on 4 vCPUs (AMD EPYC, Intel Xeon).", "ωB97X-D3(BJ) relaxations of an anion, with its vibrations, and its single points in four functionals and with spin–orbit coupling, in PySCF, 2 runs (4 to 9 atoms): 29 to 258 s each on 4 vCPUs (AMD EPYC)."]}